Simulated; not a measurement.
{"formula": "PdPtIn", "space_group": "C2/m", "property": "orbital make-up of the electronic states", "method": {"name": "r²SCAN, with Löwdin's projections of the states", "program": "our DFT code", "known_error": "In our tests on 61 crystals, our DFT code and VASP agreed within 0.05 eV on a centre and 1 point on a share nine times in ten, but another choice of orbitals often changes a share by 10 to 60% of itself, and typically moves a centre by 0.1 eV, or by 0.3 for an early metal's d and 0.7 for a metal's p."}, "notes": ["Our DFT code projects the states on free atoms' orbitals, made orthogonal by Löwdin's method, and our own script averages over energy, so counts and shares are approximate.", "A shell's centre is the mean energy of the middle 80% of its filled states, over all its element's atoms, and its marks are the means around their 10% and 90% points. Its count includes its share of the bonds, so a formally empty shell has one too.", "Energies are from the Fermi level, and states are counted down to −12 eV, or −17 for In 5s and In 5p. A shell may have gaps between its marks, so its centre is a mean and needn't be a level. Weight in a distant band can pull a mark far out, and the centre too.", "Densities of states are of both spins, and are converged to about 5%, except beside narrow peaks and in dips. Those at the Fermi level are averaged over about 0.1 eV, so beside a steep edge they take in its tail.", "The rest of the states lies in shells that aren't named, such as most elements' outer s, or in no orbital, as between the atoms. Most metals' empty p shells aren't projected on, so their neighbours' counts and shares take in part of that weight.", "These states are calculated without spin–orbit coupling, which would split In 5p and Pt 5d."], "structure": {"cell": {"a": 8.756, "b": 4.131, "c": 5.67, "beta": 103.78}, "sites": [["Pd", "4i", 0.3281, 0, 0.1845], ["Pt", "2a", 0, 0, 0], ["Pt", "2c", 0, 0, 0.5], ["In", "4i", 0.346, 0, 0.6973]], "relaxed_in": "r²SCAN", "starting_structure": "a calculated one from the Alexandria database"}, "values": {"filled_shells": {"Pd 4d": {"electrons_per_atom": 9.3, "centre_eV": -3.0, "lower_mark_eV": -4.9, "upper_mark_eV": -1.3}, "Pt 5d": {"electrons_per_atom": 9.1, "centre_eV": -3.0, "lower_mark_eV": -5.0, "upper_mark_eV": -1.1}, "In 5s": {"electrons_per_atom": 1.1, "centre_eV": -6.49, "lower_mark_eV": -8.9, "upper_mark_eV": -1.4}, "In 5p": {"electrons_per_atom": 2.0, "centre_eV": -4.21, "lower_mark_eV": -7.4, "upper_mark_eV": -1.1}}, "states_at_the_fermi_level_per_eV_per_atom": 0.29, "mean_states_per_eV_per_atom_in_ranges_from_the_fermi_level": {"−1.5 to 0 eV": 0.77, "−0.3 to 0 eV": 0.34, "0 to 0.3 eV": 0.29, "0 to 1.5 eV": 0.32}, "shares_at_the_fermi_level_percent": {"Pt 5d": 30, "Pd 4d": 26, "In 5p": 26, "In 5s": 6, "the rest": 12}, "states_at_the_fermi_level_per_eV_per_atom_of_its_element": {"Pd 4d": 0.23, "Pt 5d": 0.26, "In 5s": 0.056, "In 5p": 0.23}}, "ground_state": {"method": "r²SCAN", "program": "our DFT code", "energy_above_hull_meV_per_atom": 23, "magnetic_order": "none"}, "notes_on_the_results": {"notes": ["Within 1.5 eV of the Fermi level the density of states, per eV and atom and averaged over about 0.1 eV, is highest (1.52) at the lower end of that range. Within 1.5 eV of the Fermi level it is lowest (0.29) at +0.15 eV."]}, "run_times": {"this_property": ["Our DFT code, r²SCAN single point with density of states (6 atoms, 700 k-points, 3,888-point k-mesh for the density of states): 27 s on 16 vCPUs (AMD EPYC)."]}}